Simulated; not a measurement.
{"formula": "Cs2TlFeO4", "space_group": "I-4", "property": "refractive index and optical absorption", "method": {"name": "r²SCAN+U by independent particles, moved to HSE06's gap, without excitons, local fields, phonons or spin–orbit coupling", "program": "dft", "known_error": "We have no test on magnets, and in our tests on 54 other crystals with direct gaps over 1.2 eV, it missed the refractive index measured below the gap by 3% on average."}, "notes": ["In a magnet one shift for all transitions is crude, and those within an ion's own shell, which colour many such crystals, are missing. If p, d or f levels of Tl form a band edge, spin–orbit coupling mixes them, which can brighten a weak or forbidden transition, though not one that parity forbids, and can shrink the spread between polarisations.", "The onsets share the error of HSE06's gap. In our tests on 44 magnetic insulators of 3d metals, HSE06 missed the measured gap, mostly an edge of absorption, by 0.7 eV on average, and was usually too wide.", "The remaining notes are on the crystal's structure and ground state.", "In our tests on oxides, the gap in r²SCAN with a U missed measured ones by 0.5 eV on average, and was about as often too wide as too narrow.", "r²SCAN+U can choose the wrong magnetic order, or give one to a crystal that really has none."], "structure": {"cell": {"a": 6.295, "c": 8.206}, "sites": [["Cs", "2a", 0, 0, 0], ["Cs", "2c", 0, 0.5, 0.25], ["Tl", "2b", 0, 0, 0.5], ["Fe", "2d", 0, 0.5, 0.75], ["O", "8g", 0.117, 0.2736, 0.6299]], "relaxed_in": "r²SCAN+U (U = 2.5 eV on Fe)", "starting_structure": "a calculated one from the Alexandria database"}, "values": {"refractive_index_at_long_wavelengths": 1.99, "electronic_permittivity": 3.96, "refractive_index_at_589_nm": 2.11, "refractive_index_at_589_nm_by_polarisation": {"across c": 2.13, "along c": 2.06}, "birefringence_at_long_wavelengths": 0.077, "birefringence_at_589_nm": 0.076, "abbe_number": 8.4, "onset_of_direct_absorption_at_1_per_μm_eV": 2.91, "onset_above_band_gap_eV": 0.11, "onset_of_direct_absorption_at_10_per_μm_eV": 3.08, "direct_absorption_at_589_nm_per_μm": 0, "efficiency_of_an_ideal_solar_cell_0.5_μm_thick_by_direct_absorption_percent": 5.4}, "ground_state": {"method": "r²SCAN+U", "program": "dft", "energy_above_hull_meV_per_atom": 35, "magnetic_order": "antiferromagnetic"}, "notes_on_the_results": {"notes": ["Every transition is moved up by 0.95 eV, which makes the least direct gap 2.90 eV, as in HSE06. The band gap in HSE06 is 2.80 eV, and without phonons nothing is absorbed between the two.", "The transition across r²SCAN+U's least direct gap is weak: its Kane energy 2|p|²/m is 0.40 eV, as a mean over polarisations (0.00 across c and 1.2 along c). The first transition at that point whose mean Kane energy is 1 eV or more lies 0.12 eV higher.", "Some polarisation reaches 1 per μm at 2.90 eV, and at 3.00 eV all of them do, a spread of 0.11 eV. By axis, it is first reached at 3.00 eV across c and 2.90 eV along c.", "Up to 10 eV, the mean ε₂, smoothed by 0.1 eV, has 6 peaks, of which the lowest in energy and the most prominent are 3.0 at 3.6 eV, 2.6 at 4.6 eV, 2.5 at 5.1 eV and 2.6 at 9.2 eV.", "Sunlight (AM1.5G) offers 3.1 mA/cm² above the band gap of 2.80 eV, of which a film 500 nm thick on a mirror, with no reflection at its front, absorbs 2.4 by direct transitions. With only the radiative loss of a perfect absorber with that gap, a film's efficiency would be 5.4%."]}, "run_times": {"this_property": ["HSE06 single point with band energies (16 atoms, 32 k-points, bands at 1 k-point, spin-polarised): 34 s on 16 vCPUs (Intel Xeon).", "r²SCAN+U single point with independent-particle optics (16 atoms, 108 k-points, 144 bands, k·p interpolation between the k-points, spin-polarised): 56 s on 16 vCPUs (Intel Xeon).", "r²SCAN+U single point with independent-particle optics (16 atoms, 108 k-points, 1 k-point for the optics, 36 empty bands, spin-polarised): 22 s on 16 vCPUs (Intel Xeon).", "Together these used 30 vCPU-minutes."]}}